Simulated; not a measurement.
{"formula": "Li2CaP2O7", "space_group": "R32", "property": "relaxed structure and formation energy", "method": {"name": "r²SCAN", "program": "dft", "known_error": "On oxides and halides in our tests, it missed measured formation enthalpies by 0.07 eV per atom and volumes by 1% on average. Its competing phases and elements may have used any of our builds. Put on one zero, their energies agreed within 0.13 meV per atom in nine of ten, but about one magnetic run in fifty ended in another state."}, "notes": ["A learned potential took the relaxation's first steps, and DFT finished it. No distortion of lower symmetry was looked for, except any that an order of spins or orbitals brings, so the crystal may be unstable against one.", "The hull is built from a list of measured and predicted phases of these elements, in the same method. Most of those were relaxed by a learned potential and then loosely by DFT, which in a few left the potential's cell as it was.", "A label such as O1 counts that element's sites, in the structure's order.", "The formation energy is relative to bcc Li, fcc Ca, black P (measured enthalpies usually start from red P or else from white P, which lies higher) and O₂ molecules.", "Our list of phases has no other structure of this formula, so none was compared.", "The gap in r²SCAN is typically 20 to 30% too narrow, by our tests."], "values": {"formation_energy_eV_per_atom": -2.695, "energy_above_hull_meV_per_atom": 58, "cohesive_energy_eV_per_atom": 5.35, "band_gap_eV": 5.75, "gap_is_direct": false, "least_direct_gap_eV": 5.81, "density_g_per_cm3": 2.37, "volume_Å3_per_atom": 13.29, "magnetic_order": "none", "dimensions_of_bonding": 3, "is_polar": false, "nearest_neighbours_Å": {"P–O": 1.52, "Li–O": 1.86, "Ca–O": 2.38}, "neighbours": {"Li": "3 O at 1.86 Å [LiO₃, with angles of 117°]", "Ca": "6 O at 2.38 Å [CaO₆ trigonal prism]", "P": "4 O (3 at 1.52 and 1 at 1.59 Å)", "O1": "2 P at 1.59 Å (180° apart)", "O2": "1 P at 1.52 Å, 1 Li at 1.86 Å and 1 Ca at 2.38 Å"}, "shortest_distances_of_other_pairs_Å": {"Li–Ca": 3.47}, "lowest_mixture_of_other_formulas": [{"formula": "Li4P2O7", "space_group": "P2_1/c", "share_of_atoms": 0.542, "formation_energy_eV_per_atom": -2.542, "structure_is_from": "the Materials Project"}, {"formula": "Ca2P2O7", "space_group": "P4_1", "share_of_atoms": 0.458, "formation_energy_eV_per_atom": -3.003}], "energy_above_that_mixture_meV_per_atom": 58}, "structure": {"cell": {"a": 5.127, "c": 21.018}, "sites": [["Li", "6c", 0, 0, 0.2468], ["Ca", "3a", 0, 0, 0], ["P", "6c", 0, 0, 0.4244], ["O", "3b", 0, 0, 0.5], ["O", "18f", 0.0034, 0.2864, 0.4042]], "relaxed_in": "r²SCAN", "before_relaxation": {"source": "a calculated one from the Alexandria database", "space_group": "R32", "cell": {"a": 5.198, "c": 21.178}, "sites": [["Li", "6c", 0, 0, 0.2476], ["Ca", "3a", 0, 0, 0], ["P", "6c", 0, 0, 0.4243], ["O", "3b", 0, 0, 0.5], ["O", "18f", 0.0008, 0.2837, 0.4042]]}}, "notes_on_the_results": {"notes": ["Through its 3 O, Li shares corners with 3 Ca and 3 P. Through its 6 O, Ca shares corners with 6 Li and 6 P. Through its 4 O, P shares corners with 3 Li, 3 Ca and 1 P (P–O–P 180°).", "No moments survive from a start with parallel spins.", "The band gap is indirect, from a point near k = (0, 0, 0.59) to Γ. At their nearest, the two edges' k-points lie 0.18 Å⁻¹ apart. The least direct gap lies at a point near k = (0, 0, 0.2). Here k is in the reciprocal axes of the conventional cell."]}, "run_times": {"relaxation_and_ground_state": ["The learned potential PET-MAD, first guess at the structure, which DFT may not use (12 atoms): 16 s on 4 vCPUs (Intel Xeon).", "r²SCAN single point, 2 runs (12 atoms): 7 s (256 k-points) and 14 s (108 k-points, spin-polarised) on 4 vCPUs.", "r²SCAN relaxation (12 atoms, 108 k-points, 5 steps): 7 s on 4 vCPUs (AMD EPYC).", "r²SCAN single point with band energies, 3 runs (12 atoms, 108 k-points): from 5 s (bands at 10 k-points) to 17 s (bands at 51 k-points) on 4 vCPUs, summing to 27 s.", "Together these used 4.7 vCPU-minutes."]}}